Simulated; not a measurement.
{"formula": "Ti3AuIn2", "space_group": "P4/mmm", "property": "electric field gradients and quadrupole couplings", "method": {"name": "r²SCAN", "program": "dft", "known_error": "These runs use the DFT code's usual PAW data, as the ground state did."}, "notes": ["The gradients are for atoms at rest. Vzz is the tensor's principal value of largest size. A coupling is the size of eQVzz/h, for the isotope's tabulated quadrupole moment Q (Stone, IAEA, INDC(NDS)-0833, 2021). A site's number counts its element's sites in the structure's order.", "Spin–orbit coupling is left out, which can move the gradients at and beside Au and In. In our tests it moved some heavy elements' by next to nothing, and Bi's in Bi₂Se₃ by over half.", "The gradients are those of the magnetic state, whose order, uneven filling of the orbitals or slight distortion can give a site a gradient or an asymmetry that the structure's symmetry forbids. Where it makes a site's atoms differ, the largest is given. An NQR line leaves out the hyperfine field of that order, which would split it.", "The remaining notes are on the crystal's structure and ground state.", "r²SCAN can give a metal moments that are too large, or that the real one lacks, and can choose the wrong order."], "caution": "Some of these results are doubtful; see the notes after them.", "structure": {"cell": {"a": 2.972, "c": 12.595}, "sites": [["Ti", "1a", 0, 0, 0], ["Ti", "2g", 0, 0, 0.3484], ["Au", "1d", 0.5, 0.5, 0.5], ["In", "2h", 0.5, 0.5, 0.1737]], "relaxed_in": "r²SCAN", "starting_structure": "a calculated one from the Alexandria database"}, "values": {"sites": {"Ti1": {"Vzz_1e21_V_per_m2": 0.33, "asymmetry": 0.0, "isotope": "49Ti", "quadrupole_coupling_size_MHz": 1.97, "highest_NQR_line_MHz": 0.422}, "Ti2": {"Vzz_1e21_V_per_m2": 1.67, "asymmetry": 0.0, "isotope": "49Ti", "quadrupole_coupling_size_MHz": 9.96, "highest_NQR_line_MHz": 2.14}, "Au": {"Vzz_1e21_V_per_m2": -24.7, "asymmetry": 0.0, "Vzz_axis": "along c", "isotope": "197Au", "quadrupole_coupling_size_MHz": 327, "highest_NQR_line_MHz": 163}, "In": {"Vzz_1e21_V_per_m2": -14.3, "asymmetry": 0.0, "isotope": "115In", "quadrupole_coupling_size_MHz": 267, "highest_NQR_line_MHz": 44.4}}}, "ground_state": {"method": "r²SCAN", "program": "dft", "energy_above_hull_meV_per_atom": 23, "magnetic_order": "ferrimagnetic"}, "notes_on_the_results": {"notes": ["By Löwdin's projections in the DFT code, Au's d orbitals hold 9.56 electrons, and dxy + dx²−y² − (dxz + dyz)/2 − dz² is +0.03, with z along the axis of Vzz. These counts move charge from anions to cations, so they compare only between sites with like neighbours, and to about 0.03 electron. A positive imbalance makes Vzz more positive, but uneven p orbitals, which aren't counted, often outweigh it.", "The gradient at Au is less sure than the known error says. Those of linear gold(I) were 11 to 38% too small, and those of square-planar gold(III) up to 1.9 mm/s off, most of all where the measured one is near zero.", "At Ti1, Ti2 and In, a coarser mesh of k-points may change the gradient by up to a quarter, or by 0.04 × 10²¹ V/m² where it is small."]}, "run_times": {"this_property": ["r²SCAN single point with electric field gradients (6 atoms, 3,528 k-points, spin-polarised): 2.7 min on 4 vCPUs (Intel Xeon).", "r²SCAN single point with electric field gradients on a coarser k-mesh as a check (6 atoms, 1,734 k-points, spin-polarised): 3.0 min on 4 vCPUs (Intel Xeon).", "r²SCAN single point (6 atoms, 784 k-points, spin-polarised): 5.2 min on 4 vCPUs (AMD EPYC).", "Together these used 44 vCPU-minutes."]}}